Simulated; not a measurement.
{"material": "amorphous SiO₂/largely crystalline HfO₂ with an oxide layer of 75% Ti and 25% Ge", "family": "dipole layers between amorphous silica and largely crystalline hafnia", "design": {"dopant": "Ti", "codopant": "Ge", "share": 25}, "added_cations_1e14_per_cm2": {"Ge": 1.81, "Ti": 5.44}, "method": "Learned potentials made this structure. NEP89 quenched the two films, and PET-MAD relaxed them, and then, with every mass set to 25 u, melted the middle of the stack at 5000 K, held it at 3200 K for 4.5 ps, cooled it to 1400 K in 9 ps and then to 100 K, and relaxed it. r²SCAN at 500 eV (PAW, Γ point, dipole correction) then relaxed it for up to 12 steps, towards 0.12 eV/Å. Atoms tagged 0 stayed where the potentials put them, and those tagged 2 moved as one body. The undoped stacks' and crystalline oxides' values were calculated beforehand in the DFT code, with the same PAW files. A threshold shift is the vacuum step of a blank, which is the same stack with a layer of HfO₂, less this stack's.", "check_against_measurements": "This method missed its check: for six elements, differences between mean shifts were 0.32 V off, where 0.25 was allowed and predicting no change gives 0.44. That supports a large change's direction, and not its size. The other quantities are unchecked. No measured shift was compared for Ge. Measured with Ti alone, in other stacks: about +0.25 V for 1 nm of its oxide (Maeng et al., Applied Physics Letters 96, 082905, 2010).", "limits": "There is no silicon channel, gate metal or fixed charge, and the layer was put at the interface by hand. The potentials have no explicit long-range electrostatics. PET-MAD's energies favour large dipoles more than r²SCAN's do, so it probably exaggerates differences between layers. The slab's free faces can set its gap. The melt's height is fixed by an assumed volume for each oxide, which the added thickness mostly repeats.", "note": "This is one small glass. Its step scatters from glass to glass by 0.6 to 1.2 V, depending on the layer, so only the mean of many is a prediction. A state's shares are as the DFT code divides it among the atoms, and another division would give other shares.", "zero_of_the_shifts": "The blank only adds HfO₂ to HfO₂, which should shift nothing, yet its vacuum step lies 0.26 ± 0.05 V from that of the stack with no layer, for an unknown cause. So the zero of these shifts is unsure by about that much, and those from the blank were mostly more negative than the measured ones. This layer's mean shift is negative from the blank and positive from the stack with no layer, so the calculation doesn't show which way it moves a threshold.", "threshold_shift_of_all_cells_V": {"mean": -0.078, "standard_error": 0.054, "cells": 124, "mean_from_the_stack_with_no_layer": 0.187}, "r2SCAN": {"vacuum_step_hafnia_less_silica_eV": -1.556, "slab_gap_eV": 3.348, "highest_filled_state_shares": {"O": 0.95, "Si": 0.0, "Hf": 0.05, "Ti": 0.0, "Ge": 0.0}, "lowest_empty_state_shares": {"O": 0.2, "Si": 0.01, "Hf": 0.01, "Ti": 0.78, "Ge": 0.0}, "threshold_shift_V": -0.83, "largest_force_left_eV_per_angstrom": 0.107, "dopants": {"Ge": {"effective_coordination_number": 3.97, "oxygen_bond_angstrom": 1.728, "share_of_its_oxygens_on_Si": 0.75, "share_of_its_oxygens_on_Hf": 0.12}, "Ti": {"effective_coordination_number": 4.15, "oxygen_bond_angstrom": 1.839, "share_of_its_oxygens_on_Si": 0.52, "share_of_its_oxygens_on_Hf": 0.39}}, "Si_O_Si_bridges": 39, "oxygens_on_one_Si": 18, "O_O_bonds": 0}, "structure_from_the_learned_potentials": {"cell_angstrom": [10.5, 10.5, 29.0], "elements": "O Si Si Si O O O Si O O O Si Si O Si O Si Si Si O Si O O Si O O O Si Si O O O O O Si O O Si O O Si O O O O Si O O Si O O O O Si O Si O O O Si Si O O Si O O O O O O O O Hf O O Hf O O O O Hf O O Hf Hf O Hf O O O Hf O Hf O O O O O Hf O Hf O O O Hf O O Hf O O Hf Hf O O Hf O O O O Hf Hf O O O O Hf O Hf O O Hf O O O Hf O O O Hf O Hf O O Hf O O Ti Ge Ti O O O Ti Ti O Ti O O O O O O O O O Ge Ti O", "tags": "111000111110010001101110010110011100010110000011001010110000011100100001212122111212211222111112212121112212111121222211221111222212112222221121111111111111111111111111", "positions_angstrom": [[3.315, 3.657, 12.644], [3.78, 4.583, 11.436], [6.7, 6.983, 9.379], [1.159, 3.825, 6.189], [6.919, 7.622, 6.205], [6.469, 1.469, 6.426], [9.949, 4.443, 10.208], [8.372, 4.454, 10.7], [0.702, 1.336, 15.734], [7.682, 0.711, 11.49], [2.989, 8.114, 10.205], [8.874, 3.632, 6.514], [10.361, 4.846, 8.69], [1.646, 10.306, 10.663], [3.841, 4.795, 5.993], [1.033, 4.197, 7.776], [7.846, 0.888, 7.103], [8.236, 1.366, 10.109], [3.135, 9.728, 10.327], [4.77, 3.497, 5.594], [8.062, 4.455, 13.948], [9.829, 0.99, 10.186], [0.906, 9.502, 14.228], [8.081, 8.376, 7.088], [1.217, 0.791, 8.426], [8.287, 4.68, 12.325], [1.856, 8.238, 7.606], [3.982, 0.377, 13.092], [0.456, 0.01, 9.587], [8.982, 2.022, 6.808], [10.392, 9.069, 9.058], [6.59, 3.875, 14.224], [5.993, 7.57, 10.751], [6.11, 7.419, 13.51], [2.26, 1.358, 7.323], [3.602, 4.779, 7.592], [3.718, 9.927, 8.816], [0.148, 8.394, 13.312], [2.317, 4.683, 5.4], [7.883, 2.959, 10.233], [2.79, 3.993, 14.143], [7.567, 8.204, 8.648], [1.594, 2.268, 6.174], [10.159, 4.002, 5.563], [4.715, 6.122, 5.671], [6.066, 3.047, 6.477], [5.124, 5.403, 11.863], [4.011, 10.331, 11.547], [0.318, 7.854, 8.082], [0.245, 6.421, 8.856], [5.056, 1.567, 13.266], [8.157, 9.908, 6.547], [3.882, 3.384, 15.173], [4.162, 3.597, 8.534], [9.3, 9.055, 12.69], [5.336, 6.992, 12.13], [7.372, 3.883, 5.952], [3.384, 2.216, 8.135], [7.768, 0.681, 8.689], [3.17, 9.232, 7.44], [5.41, 7.195, 6.681], [4.115, 3.755, 10.113], [7.554, 5.676, 9.931], [1.04, 0.635, 14.243], [5.585, 6.609, 8.196], [2.811, 0.039, 6.546], [2.508, 5.539, 11.072], [9.612, 7.793, 6.961], [8.996, 4.578, 7.837], [4.389, 8.449, 6.749], [5.712, 3.369, 8.049], [3.848, 7.527, 12.582], [4.267, 10.237, 23.171], [0.412, 5.091, 16.093], [5.74, 10.238, 21.786], [3.344, 10.245, 19.453], [2.975, 8.495, 23.543], [8.26, 6.736, 21.592], [7.356, 10.259, 17.816], [8.915, 8.376, 16.079], [0.732, 1.417, 18.152], [8.263, 3.237, 21.593], [1.838, 8.311, 19.74], [4.267, 3.238, 23.174], [6.851, 4.99, 22.078], [1.077, 7.84, 16.273], [0.663, 4.839, 18.197], [5.734, 6.739, 21.784], [0.168, 1.487, 23.594], [0.168, 8.489, 23.596], [5.844, 1.591, 18.148], [10.072, 6.698, 17.924], [8.53, 3.179, 19.456], [7.148, 1.447, 19.865], [1.865, 4.996, 19.933], [3.014, 10.238, 21.585], [5.415, 8.486, 23.599], [2.342, 6.073, 17.715], [9.519, 3.237, 23.174], [9.631, 8.511, 19.641], [1.601, 4.992, 22.072], [9.659, 4.869, 19.586], [4.814, 6.691, 18.024], [7.21, 3.324, 17.997], [1.604, 1.49, 22.071], [0.483, 6.741, 21.781], [7.114, 8.554, 19.895], [6.854, 1.488, 22.079], [1.873, 1.459, 19.908], [9.944, 10.275, 17.848], [5.851, 8.429, 18.287], [8.604, 6.715, 19.468], [5.739, 3.239, 21.787], [7.166, 4.984, 19.996], [1.604, 8.49, 22.069], [0.488, 10.239, 21.78], [0.166, 4.989, 23.596], [5.413, 4.989, 23.6], [7.269, 6.674, 18.016], [3.296, 3.244, 19.475], [9.517, 6.738, 23.174], [8.265, 10.232, 21.593], [4.448, 4.977, 19.853], [5.96, 1.543, 16.116], [1.933, 3.166, 17.969], [8.574, 10.269, 19.48], [3.012, 3.24, 21.59], [9.522, 10.236, 23.173], [8.226, 4.99, 23.547], [8.228, 1.49, 23.548], [0.585, 8.622, 18.12], [2.972, 4.994, 23.543], [4.39, 1.522, 19.67], [4.73, 3.346, 17.972], [6.853, 8.488, 22.077], [3.008, 6.747, 21.588], [0.487, 3.24, 21.781], [2.976, 1.491, 23.542], [4.264, 6.74, 23.172], [5.416, 1.488, 23.6], [3.313, 6.668, 19.483], [1.98, 10.241, 17.956], [8.226, 8.487, 23.55], [5.925, 4.988, 18.416], [9.993, 3.099, 17.535], [0.98, 7.857, 12.043], [8.752, 0.255, 12.915], [5.105, 8.267, 14.712], [5.45, 2.551, 14.744], [2.522, 0.896, 13.621], [4.84, 10.217, 18.035], [1.324, 3.35, 14.286], [2.345, 6.611, 15.921], [7.768, 9.711, 16.054], [6.219, 8.675, 16.043], [9.67, 6.677, 15.759], [9.102, 3.315, 14.512], [2.602, 5.578, 14.405], [10.369, 7.054, 14.148], [10.323, 1.104, 13.239], [7.923, 0.169, 14.533], [3.841, 7.566, 15.658], [4.374, 8.447, 19.738], [9.722, 1.522, 19.609], [4.492, 9.744, 14.111], [2.46, 7.189, 11.555], [0.037, 3.228, 15.539], [8.328, 5.705, 14.976]]}, "structure_after_r2SCAN": {"cell_angstrom": [10.5, 10.5, 29.0], "elements": "O Si Si Si O O O Si O O O Si Si O Si O Si Si Si O Si O O Si O O O Si Si O O O O O Si O O Si O O Si O O O O Si O O Si O O O O Si O Si O O O Si Si O O Si O O O O O O O O Hf O O Hf O O O O Hf O O Hf Hf O Hf O O O Hf O Hf O O O O O Hf O Hf O O O Hf O O Hf O O Hf Hf O O Hf O O O O Hf Hf O O O O Hf O Hf O O Hf O O O Hf O O O Hf O Hf O O Hf O O Ti Ge Ti O O O Ti Ti O Ti O O O O O O O O O Ge Ti O", "tags": "111000111110010001101110010110011100010110000011001010110000011100100001212122111212211222111112212121112212111121222211221111222212112222221121111111111111111111111111", "positions_angstrom": [[3.324, 3.364, 12.536], [3.784, 4.407, 11.431], [6.718, 6.951, 9.355], [1.159, 3.825, 6.189], [6.919, 7.622, 6.205], [6.469, 1.469, 6.426], [9.946, 4.423, 10.202], [8.361, 4.395, 10.664], [0.689, 0.919, 15.598], [7.661, 0.592, 11.443], [2.978, 7.98, 10.101], [8.874, 3.632, 6.514], [10.361, 4.846, 8.69], [1.674, 10.211, 10.65], [3.841, 4.795, 5.993], [1.033, 4.197, 7.776], [7.846, 0.888, 7.103], [8.245, 1.313, 10.11], [3.137, 9.59, 10.291], [4.77, 3.497, 5.594], [7.984, 4.137, 13.865], [9.842, 0.947, 10.206], [0.85, 9.12, 14.094], [8.081, 8.376, 7.088], [1.217, 0.791, 8.426], [8.217, 4.53, 12.29], [1.856, 8.238, 7.606], [3.999, 0.09, 13.053], [0.481, -0.007, 9.59], [8.982, 2.022, 6.808], [10.392, 9.069, 9.058], [6.496, 3.603, 14.157], [5.961, 7.474, 10.717], [6.12, 7.216, 13.419], [2.26, 1.358, 7.323], [3.602, 4.779, 7.592], [3.718, 9.927, 8.816], [0.064, 8.052, 13.146], [2.317, 4.683, 5.4], [7.894, 2.9, 10.204], [2.724, 3.599, 14.018], [7.567, 8.204, 8.648], [1.594, 2.268, 6.174], [10.159, 4.002, 5.563], [4.715, 6.122, 5.671], [6.066, 3.047, 6.477], [5.109, 5.243, 11.861], [4.062, 10.048, 11.525], [0.318, 7.854, 8.082], [0.245, 6.421, 8.856], [5.039, 1.31, 13.179], [8.157, 9.908, 6.547], [3.763, 2.982, 15.092], [4.162, 3.597, 8.534], [9.234, 8.752, 12.523], [5.315, 6.834, 12.06], [7.372, 3.883, 5.952], [3.384, 2.216, 8.135], [7.768, 0.681, 8.689], [3.17, 9.232, 7.44], [5.41, 7.195, 6.681], [4.175, 3.644, 10.102], [7.563, 5.64, 9.911], [1.025, 0.243, 14.112], [5.585, 6.609, 8.196], [2.811, 0.039, 6.546], [2.512, 5.351, 11.049], [9.612, 7.793, 6.961], [8.996, 4.578, 7.837], [4.389, 8.449, 6.749], [5.712, 3.369, 8.049], [3.818, 7.364, 12.506], [4.339, 9.689, 22.956], [0.367, 4.612, 15.91], [5.811, 9.69, 21.572], [3.394, 9.709, 19.237], [3.046, 7.947, 23.329], [8.332, 6.189, 21.377], [7.407, 9.834, 17.637], [8.958, 7.945, 15.958], [0.776, 0.912, 17.927], [8.335, 2.69, 21.378], [1.911, 7.799, 19.541], [4.339, 2.69, 22.959], [6.923, 4.443, 21.863], [1.072, 7.366, 16.055], [0.696, 4.338, 18.003], [5.806, 6.191, 21.569], [0.24, 0.939, 23.38], [0.24, 7.941, 23.382], [5.889, 1.057, 17.967], [10.11, 6.21, 17.732], [8.583, 2.666, 19.24], [7.214, 0.929, 19.675], [1.924, 4.467, 19.716], [3.086, 9.691, 21.371], [5.487, 7.939, 23.385], [2.347, 5.616, 17.525], [9.591, 2.69, 22.96], [9.701, 8.004, 19.451], [1.673, 4.444, 21.858], [9.714, 4.362, 19.39], [4.849, 6.154, 17.804], [7.251, 2.792, 17.791], [1.676, 0.942, 21.856], [0.555, 6.193, 21.567], [7.19, 8.026, 19.674], [6.926, 0.94, 21.865], [1.939, 0.925, 19.681], [9.998, 9.767, 17.653], [5.9, 7.882, 18.097], [8.653, 6.208, 19.262], [5.811, 2.691, 21.572], [7.227, 4.445, 19.782], [1.675, 7.942, 21.855], [0.56, 9.692, 21.566], [0.238, 4.441, 23.382], [5.484, 4.441, 23.385], [7.312, 6.15, 17.822], [3.338, 2.712, 19.261], [9.589, 6.191, 22.959], [8.337, 9.684, 21.379], [4.505, 4.45, 19.654], [5.934, 1.102, 15.939], [1.961, 2.668, 17.767], [8.644, 9.768, 19.283], [3.084, 2.692, 21.375], [9.594, 9.688, 22.958], [8.298, 4.443, 23.333], [8.3, 0.942, 23.334], [0.637, 8.121, 17.945], [3.044, 4.446, 23.328], [4.445, 0.99, 19.469], [4.763, 2.824, 17.774], [6.925, 7.94, 21.862], [3.08, 6.2, 21.373], [0.559, 2.693, 21.567], [3.048, 0.943, 23.328], [4.336, 6.192, 22.957], [5.488, 0.94, 23.385], [3.373, 6.137, 19.28], [2.027, 9.72, 17.738], [8.298, 7.94, 23.335], [5.967, 4.457, 18.222], [10.009, 2.618, 17.349], [0.936, 7.615, 11.868], [8.731, -0.034, 12.798], [5.106, 7.997, 14.63], [5.393, 2.236, 14.688], [2.51, 0.536, 13.534], [4.889, 9.68, 17.84], [1.258, 2.945, 14.098], [2.407, 6.211, 15.763], [7.833, 9.291, 15.904], [6.281, 8.242, 15.925], [9.708, 6.264, 15.597], [9.0, 2.931, 14.336], [2.56, 5.195, 14.254], [10.268, 6.684, 13.928], [10.328, 0.751, 13.114], [7.958, -0.172, 14.441], [3.857, 7.232, 15.534], [4.441, 7.906, 19.541], [9.786, 1.016, 19.403], [4.526, 9.516, 14.129], [2.462, 7.023, 11.434], [-0.038, 2.813, 15.352], [8.296, 5.328, 14.934]]}, "run_times": ["melt and quench of 2 cells with the learned potential PET-MAD, 64 runs (168 atoms): 2,078 to 5,121 s each on 4 vCPUs (AMD EPYC, Intel Xeon).", "r²SCAN relaxation, 128 runs (168 atoms): 101 to 669 s each on 16 vCPUs (AMD EPYC, Intel Xeon).", "HSE06 single point, 4 runs (168 atoms): 376 to 597 s each on 16 vCPUs (AMD EPYC)."]}